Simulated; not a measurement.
{"formula": "NH4MnAs3S6", "space_group": "R3", "property": "dielectric response", "method": {"name": "r²SCAN finite displacements for the vibrations and the Born charges, by forces and Berry phases, and PBEsol+U (U = 3.9 eV on Mn) perturbation theory for the electronic permittivity, at 0 K, in its magnetic order and averaged over that order's domains", "program": "dft", "known_error": "In our tests on magnetic insulators, nearly all with a U, PBEsol's electronic permittivity on its own structures was typically 17% above the measured one (17 crystals, whose mean errors ran from 5 to 40%), and in CrN, where it stood in as it does here, both permittivities were about 35% above those of one measured film, but no tested crystal was molecular or hydrogen-bonded."}, "notes": ["Harmonic stretches of bonds to H lie several per cent above the real ones.", "Any group that turns in the real crystal, and would add to the static permittivity, is held here in one orientation.", "The indices and the reflectance, at normal incidence, hold well below the gap and above the vibrations, and the polarisability is by Clausius and Mossotti's relation. A single permittivity is a mean over directions, and the single index and the reflectance follow from the mean electronic permittivity. The principal indices are listed lowest first, and the birefringence is their spread.", "Tensors have x along a and y in the plane of a and b, and a Born tensor is that of the atom at its site's listed position, with a row for each direction of the field. An element's sites are numbered in the structure's order.", "The listed frequencies are harmonic, at Γ and transverse, with each degenerate set given once. Stability away from Γ wasn't calculated.", "The static permittivity is for a cell that keeps its shape, so it leaves out any part from a piezoelectric strain.", "The remaining notes are on the crystal's structure and ground state.", "r²SCAN can choose the wrong magnetic order, or give one to a crystal that really has none."], "caution": "Some of these results are doubtful; see the notes after them.", "values": {"static_permittivity": 11.1, "electronic_permittivity": 6.5, "ionic_permittivity": 4.6, "refractive_index": 2.55, "principal_refractive_indices": [2.394, 2.624, 2.624], "birefringence": 0.23, "reflectance_below_the_gap": 0.191, "electronic_polarisability_Å3_per_formula_unit": 42.5, "static_permittivity_tensor": [[12.3, 0, 0], [0, 12.3, 0], [0, 0, 8.74]], "electronic_permittivity_tensor": [[6.89, 0, 0], [0, 6.89, 0], [0, 0, 5.73]], "born_charges_e": [{"site": "N", "mean": -0.89, "tensor": [[-1.06, 0.08, 0], [-0.08, -1.06, 0], [0, 0, -0.55]]}, {"site": "H1", "mean": 0.53, "tensor": [[0.46, 0.16, 0], [-0.16, 0.46, 0], [0, 0, 0.68]]}, {"site": "H2", "mean": 0.6, "tensor": [[0.41, -0.42, 0.12], [-0.23, 1.05, -0.17], [0.02, -0.11, 0.33]]}, {"site": "Mn", "mean": 2.39, "tensor": [[2.24, 0.51, 0], [-0.51, 2.24, 0], [0, 0, 2.69]]}, {"site": "As", "mean": 2.05, "tensor": [[2.12, 0.13, 0.01], [0.46, 2.85, -1.0], [-0.27, -0.71, 1.17]]}, {"site": "S1", "mean": -1.61, "tensor": [[-1.89, -0.65, 0.22], [-0.85, -1.65, -0.29], [0.37, -0.18, -1.3]]}, {"site": "S2", "mean": -1.71, "tensor": [[-2.31, -0.61, 0.33], [-0.43, -1.68, -0.38], [-0.22, -0.48, -1.14]]}], "infrared_active_frequencies_cm-1": [79, 90, 93, 108, 113, 113, 122, 142, 148, 159, 165, 218, 224, 227, 235, 256, 290, 351, 351, 368, 406, 416, 1439, 1450, 1691, 3193, 3247, 3393], "permittivity_that_each_adds": [0.23, 0.0, 0.09, 0.43, 0.43, 0.09, 0.38, 0.19, 0.18, 0.03, 0.24, 0.73, 0.09, 0.51, 0.07, 0.04, 0.51, 0.04, 0.1, 0.0, 0.15, 0.01, 0.01, 0.02, 0.0, 0.0, 0.02, 0.0], "other_optical_frequencies_cm-1": [], "highest_polar_longitudinal_frequency_cm-1": 3395}, "structure": {"cell": {"a": 9.262, "c": 11.117}, "sites": [["N", "3a", 0, 0, 0], ["H", "3a", 0, 0, 0.0922], ["H", "9b", 0.0488, 0.1214, 0.9707], ["Mn", "3a", 0, 0, 0.3807], ["As", "9b", 0.15, 0.4415, 0.3285], ["S", "9b", 0.0454, 0.8108, 0.5488], ["S", "9b", 0.1305, 0.4156, 0.9282]], "relaxed_in": "r²SCAN", "starting_structure": "a measured one from the Crystallography Open Database"}, "ground_state": {"method": "r²SCAN", "program": "dft", "energy_above_hull_meV_per_atom": 0, "magnetic_order": "antiferromagnetic"}, "notes_on_the_results": {"notes": ["Those differ slightly, which adds to the error of any difference between the runs, and can by itself fail a check.", "Perturbation theory here doesn't take r²SCAN with spin, so the electronic permittivity is PBEsol+U's, on the same structure. HSE06 gave no electronic permittivity. The response to a field didn't converge with the k-points of our usual mesh, and no finer one was run. So PBEsol stood in for HSE06, with a U of 3.9 eV on Mn. In our tests PBEsol+U's value was 8 to 34% above HSE06's in seven magnets, and 81% in one with a narrow gap, so it doesn't compare well with another crystal's in HSE06.", "Of the 4.60 that the ions add to the mean permittivity, 0.73 comes from the vibration at 218 cm⁻¹ (kinetic energy 46% H, 36% S and 11% Mn), 0.51 from that at 227 cm⁻¹ (43% H and 43% S) and 0.51 from that at 290 cm⁻¹ (81% S and 17% As). The lowest vibration that adds 0.1 or more is at 79 cm⁻¹ (46% S and 36% As), and adds 0.23. The polar vibrations' mean frequency, weighted by what each adds and taken over inverse squares, is 146 cm⁻¹.", "The lowest optical vibration's kinetic energy is 46% S and 36% As, and the highest one's 93% H.", "For comparison, the crystal was relaxed again and calculated wholly in PBEsol, with a U of 3.9 eV on Mn. Its volume there is 6.0% smaller. Its gap on the k-mesh is then 1.83 eV. That gives a mean electronic permittivity of 7.52 and a static one of 12.6, with the lowest vibration at 78 cm⁻¹. That relaxation, and any run in PBEsol with phonons or Berry phases, count in this record's times, but not in its values.", "A separate calculation in HSE06, on the structure that is given, and free to go on to a finer k-mesh, gave a mean electronic permittivity of 5.55.", "The remaining notes are on the crystal's structure and ground state.", "Without a U, the gap in r²SCAN of a compound with moments on an open d shell can be several times too narrow."]}, "run_times": {"this_property": ["r²SCAN finite-difference Γ-point phonons with their ground state (30 atoms, 24 k-points, spin-polarised): 15 min on 16 vCPUs (AMD EPYC).", "r²SCAN single point with Berry-phase polarisation, 91 runs (30 atoms, 80 k-points, spin-polarised): 22 s to 2.6 min each on 16 vCPUs, summing to 1.8 h.", "HSE06 single point (30 atoms, 8 k-points, spin-polarised): 62 s on 16 vCPUs (Intel Xeon).", "HSE06 DFPT permittivity and Born charges with their ground state (30 atoms, 8 k-points, spin-polarised): 28 min on 32 vCPUs (Intel Xeon).", "PBEsol+U single point, 2 runs (30 atoms, spin-polarised): 13 s (16 k-points) and 16 s (64 k-points) on 16 vCPUs (AMD EPYC).", "PBEsol+U single point with band energies, 7 runs (30 atoms, spin-polarised): from 37 s (72 k-points, bands at 15 k-points) to 96 s (72 k-points, bands at 85 k-points) on 16 vCPUs (AMD EPYC), summing to 6.8 min.", "PBEsol+U DFPT permittivity and Born charges with their ground state (30 atoms, 8 k-points, spin-polarised): 75 s on 16 vCPUs (AMD EPYC).", "PBEsol+U DFPT permittivity and Born charges with their ground state (30 atoms, 24 k-points, further k-points of its own for the field's response, spin-polarised): 2.8 min on 16 vCPUs (AMD EPYC).", "PBEsol+U relaxation, 2 runs (30 atoms, spin-polarised): 30 s (16 k-points, 9 steps) and 38 s (72 k-points, 2 steps) on 16 vCPUs (AMD EPYC).", "PBEsol+U DFPT Γ-point phonons, permittivity and Born charges with their ground state (30 atoms, 36 k-points, further k-points of its own for the field's response, spin-polarised): 3.0 min on 16 vCPUs (AMD EPYC).", "Together these used 51 vCPU-hours."]}}